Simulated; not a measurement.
{"formula": "Hf6Sn2B", "space_group": "P-62m", "property": "electric field gradients and quadrupole couplings", "method": {"name": "r²SCAN", "program": "dft", "known_error": "In our tests on 74 crystals, 83 quadrupole couplings of various elements lay typically 10% from the measured ones, and within 25% four times in five, though small ones can be far off."}, "notes": ["The gradients are for atoms at rest. Vzz is the tensor's principal value of largest size. A coupling is the size of eQVzz/h, for the isotope's tabulated quadrupole moment Q (Stone, IAEA, INDC(NDS)-0833, 2021). A site's number counts its element's sites in the structure's order.", "Spin–orbit coupling is left out, which can move the gradients at and beside Hf and Sn. In our tests it moved some heavy elements' by next to nothing, and Bi's in Bi₂Se₃ by over half."], "caution": "Some of these results are doubtful; see the notes after them.", "values": {"sites": {"Hf1": {"Vzz_1e21_V_per_m2": 11.8, "asymmetry": 0.66, "isotope": "177Hf", "quadrupole_coupling_size_MHz": 965, "highest_NQR_line_MHz": 197}, "Hf2": {"Vzz_1e21_V_per_m2": 4.44, "asymmetry": 0.76, "isotope": "177Hf", "quadrupole_coupling_size_MHz": 362, "highest_NQR_line_MHz": 72.7}, "B": {"Vzz_1e21_V_per_m2": -0.98, "asymmetry": 0.0, "Vzz_axis": "along c", "isotope": "11B", "quadrupole_coupling_size_MHz": 0.961, "highest_NQR_line_MHz": 0.481}, "Sn": {"Vzz_1e21_V_per_m2": 9.43, "asymmetry": 0.0}}}, "structure": {"cell": {"a": 7.551, "c": 3.63}, "sites": [["Hf", "3f", 0.3894, 0, 0], ["Hf", "3g", 0.7698, 0, 0.5], ["B", "1a", 0, 0, 0], ["Sn", "2d", "1/3", "2/3", 0.5]], "relaxed_in": "r²SCAN", "starting_structure": "a guess, made by putting other elements into a known structure and scaling its cell"}, "ground_state": {"method": "r²SCAN", "program": "dft", "energy_above_hull_meV_per_atom": 0, "magnetic_order": "none"}, "notes_on_the_results": {"notes": ["By Löwdin's projections, B's p orbital along the axis of Vzz holds 0.97 electrons, and the two across it 0.90 each on average. These counts move charge from anions to cations, so they compare only between sites with like neighbours, and to about 0.03 electron. In our tests an imbalance of under 0.2 electron followed the gradient poorly.", "At Hf1, Hf2 and Sn, a coarser mesh of k-points may change the gradient by up to a quarter, or by 0.04 × 10²¹ V/m² where it is small."]}, "run_times": {"this_property": ["r²SCAN single point with electric field gradients (9 atoms, 2,783 k-points): 19 s on 16 vCPUs (AMD EPYC).", "r²SCAN single point with electric field gradients (9 atoms, 1,458 k-points): 63 s on 4 vCPUs (AMD EPYC).", "r²SCAN single point (9 atoms, 686 k-points): 45 s on 4 vCPUs (AMD EPYC).", "Together these used 12 vCPU-minutes."]}}